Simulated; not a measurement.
{"formula": "Rb2K3OsO6", "space_group": "C2/m", "property": "Mössbauer parameters", "of": {"nucleus": "189Os"}, "method": {"name": "r²SCAN", "program": "dft", "known_error": "These runs use the DFT code's usual PAW data, as the ground state did."}, "notes": ["The parameters are for atoms at rest. Velocities are for the γ ray of 36.2 keV. The coupling is eQVzz, for the ground level's tabulated quadrupole moment Q of +860 mb (Stone, IAEA, INDC(NDS)-0833, 2021).", "The hyperfine field rests on the calculated magnetic order, leaves out its orbital and dipolar parts, which can be as large, and isn't given as a value. It has hardly been tested at this nucleus, and may be several times off.", "The isomer shift is against a source of ¹⁸⁹Ir, from the density at the nucleus by a straight line that is fitted to the measured shifts of 5 sites. So few sites, none of them in an alloy, make the known error itself unsure, and three of them are complex ions, which we calculated in salts of our own choice. We haven't compared this nucleus's calculated couplings with measured ones.", "Spin–orbit coupling is left out, which can move the gradients at and beside Os. In our tests it moved some heavy elements' by next to nothing, and Bi's in Bi₂Se₃ by over half.", "The gradients are those of the magnetic state, whose order, uneven filling of the orbitals or slight distortion can give a site a gradient or an asymmetry that the structure's symmetry forbids.", "The gradient at Os depends on how its open d shell is filled, which spin–orbit coupling, left out here, can change. In our tests on four salts of Fe with nearly degenerate d orbitals, the splittings were mostly 1.6 to 3 times too large.", "The remaining notes are on the crystal's structure and ground state.", "The magnetic orders were compared without spin–orbit coupling, which is strong on Os, and can change which is lowest.", "r²SCAN can choose the wrong magnetic order, or give one to a crystal that really has none."], "caution": "The crystal's structure or ground state is in some doubt; see the notes after the results.", "values": {"sites": {"Os": {"isomer_shift_mm_per_s": -1.66, "quadrupole_coupling_mm_per_s": 12.54, "Vzz_1e21_V_per_m2": 17.6, "asymmetry": 0.07, "Vzz_axis": "towards a neighbouring O", "contact_hyperfine_field_T": null}}}, "structure": {"cell": {"a": 6.572, "b": 11.328, "c": 6.14, "beta": 111.2}, "sites": [["Rb", "4g", 0, 0.1669, 0], ["K", "2c", 0, 0, 0.5], ["K", "4h", 0, 0.3381, 0.5], ["Os", "2b", 0, 0.5, 0], ["O", "4i", 0.3292, 0, 0.1847], ["O", "8j", 0.1842, 0.3797, 0.1982]], "relaxed_in": "r²SCAN", "starting_structure": "a calculated one from the Alexandria database"}, "ground_state": {"method": "r²SCAN", "program": "dft", "energy_above_hull_meV_per_atom": 12, "magnetic_order": "antiferromagnetic"}, "notes_on_the_results": {"notes": ["At Os the calculation gives a contact hyperfine field of size 33.4 T.", "By Löwdin's projections in the DFT code, Os's d orbitals hold 5.50 electrons, and dxy + dx²−y² − (dxz + dyz)/2 − dz² is +0.40, with z along the axis of Vzz. These counts move charge from anions to cations, so they compare only between sites with like neighbours, and to about 0.03 electron. A positive imbalance makes Vzz more positive, but uneven p orbitals, which aren't counted, often outweigh it.", "The remaining notes are on the crystal's structure and ground state.", "Without a U, the gap in r²SCAN of a compound with moments on an open d shell can be several times too narrow."]}, "run_times": {"this_property": ["r²SCAN single point with electric field gradients (24 atoms, 256 k-points, spin-polarised): 60 s on 16 vCPUs (Intel Xeon).", "r²SCAN single point (24 atoms, 256 k-points, spin-polarised): 84 s on 16 vCPUs (AMD EPYC).", "Together these used 38 vCPU-minutes."]}}